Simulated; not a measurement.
{"formula": "YSc5Rh4", "space_group": "P4/mmm", "property": "optical response and colour of a metal", "method": {"name": "r²SCAN", "program": "our DFT code", "known_error": "In our tests on 21 metals, its reflectance near 633 nm missed the measured one by 4 percentage points in the median, but by 19 to 28 in copper, TiN and AuAl₂, and in an earlier test by 38 in VN."}, "notes": ["The spectrum is that of independent particles, without local fields or spin–orbit coupling. The free electrons' damping isn't calculated, but taken as 0.1 eV. The transitions between bands are smeared by 0.1 eV, and their lifetimes, which would smooth peaks and dips, are left out.", "A reflectance is a flat surface's at normal incidence, and the colour is that of its mirror reflection in daylight. They and ε are means over polarisations. The film is free-standing and has that mean ε, and the sunlight is AM1.5G. The sphere is far smaller than the wavelength, and a value for a range is a mean over photon energy.", "The lowest plasmon is taken as the first energy at which ε₁ rises through zero with an ε₂ under 2, or under 5 if that zero is sharp. The strongest peak of energy loss can lie far higher. Over 8 eV ε₁ often grazes zero, so the plasmon can be many eV wide, and another zero could have counted. Its energy hasn't been tested against measurement."], "values": {"unscreened_plasma_energy_of_free_electrons_eV": 3.36, "least_unscreened_plasma_energy_over_polarisations_eV": 3.08, "polarisation_of_plasmon_and_onset": "across c", "lowest_plasmon_eV": 11.36, "interband_onset_eV": null, "reflectance_percent": {"450 nm": 37, "550 nm": 46, "633 nm": 53, "650 nm": 54}, "permittivity_at_633_nm": {"ε1": -4.0, "ε2": 12}, "interband_ε2": {"0.5 eV": 109, "0.75 eV": 60, "1 eV": 37, "1.25 eV": 22, "1.5 eV": 15, "2 eV": 11, "3 eV": 7.6, "5 eV": 10}, "plasmonic_quality_−ε1/ε2_at_633_nm": 0.34, "colour_CIELAB": {"L*": 74, "a*": 4, "b*": 12, "C*": 13}, "sunlight_absorbed_by_an_opaque_piece_percent": 42, "daylight_through_a_10_nm_film_percent": 42, "width_of_hyperbolic_range_eV": 0.0, "absorption_of_a_small_sphere_in_water_um2_per_um3": {"400 to 700 nm": 23, "700 to 1350 nm": 6.6}, "mean_interband_ε2_from_800_to_2500_nm": 43}, "structure": {"cell": {"a": 3.204, "c": 18.523}, "sites": [["Y", "1a", 0, 0, 0], ["Sc", "1d", 0.5, 0.5, 0.5], ["Sc", "2h", 0.5, 0.5, 0.1514], ["Sc", "2h", 0.5, 0.5, 0.3254], ["Rh", "2g", 0, 0, 0.2357], ["Rh", "2g", 0, 0, 0.4124]], "relaxed_in": "r²SCAN", "starting_structure": "a calculated one from the Alexandria database"}, "ground_state": {"method": "r²SCAN", "program": "our DFT code", "energy_above_hull_meV_per_atom": 43, "magnetic_order": "none"}, "repeats": [{"of": "a metal's optical spectrum", "report": ["Where the record gives no value, any figure that this repeat has for it isn't a value either.", "Optical spectrum by independent particles, in VASP with r²SCAN, on the structure that r²SCAN relaxed in our DFT code, without local fields or spin–orbit coupling. It takes from our DFT code what the highest bands add to ε₁. The free electrons' damping isn't calculated, but taken as 0.1 eV. VASP smears the transitions by 0.25 eV, against 0.1 in our DFT code, so more of the lowest ones' absorption can show at 0.5 eV.", "The free electrons' plasma energy is 3.13 eV (3.3 across c and 2.9 along c). The plasmon is given for light polarised across c, where the crystal conducts best. That polarisation's ε₁ first rises through zero at 2.28 eV, but with an ε₂ of 9.1 that is too damped to count as a plasmon. The lowest zero that is sharp, or has little loss, is the plasmon at 11.49 eV.", "The transitions between bands give a mean ε₂ of 114 at 0.5 eV, 37 at 1 eV, 11 at 2 eV, 7.6 at 3 eV and 11 at 5 eV. Up to 8 eV, it has a peak of 18 at 4.4 eV. For light polarised across c, their ε₂ is already over 1 at 0.3 eV, the lowest energy that is looked at, so no onset is given. A clear window, in which it stays under 1 just above the plasmon, is looked for only where the plasmon lies under 5 eV.", "At 633 nm (1.96 eV) the mean ε is −4.0 + 12i, so that −ε₁/ε₂ is 0.35, and a flat surface reflects 53%, as a mean over polarisations. By axis it reflects 51% across c and 56% along c, a contrast of 5 points.", "It reflects 35% at 450 nm, 45% at 550 nm and 54% at 650 nm. In daylight that is a lightness L* of 73, with a* = 3 (red is positive and green negative) and b* = 12 (yellow is positive and blue negative), for a chroma of 13.", "An opaque piece absorbs 42% of sunlight (AM1.5G), and a free film 10 nm thick, with its ε averaged over directions, would pass 42% of daylight.", "A sphere of it in water, far smaller than the wavelength, has a cross-section for absorption, in μm² for each μm³, of 23 from 400 to 700 nm and 6.4 from 700 to 1350 nm, as means over photon energy. Between 0.5 and 5 eV its most prominent peak is at 2.51 eV, where it is 26 and ε is −1.5 + 7.1i for the polarisation that absorbs most. By 5 eV it has risen further, to 48. The sphere's plasmon needs ε₁ near −3.5 and a small ε₂.", "From 800 to 2500 nm the transitions between bands give a mean ε₂ of 44. Within that range their ε₂ is 114 at 0.5 eV, 61 at 0.75 eV, 37 at 1 eV, 24 at 1.25 eV and 16 at 1.5 eV.", "From 2.29 eV to 2.69 eV, ε₁ is negative for one polarisation and positive for another, and that is the widest of several such stretches. But to count as hyperbolic it has to be larger in size than ε₂ in both, and no such range is 0.05 eV wide. Within that stretch it comes nearest at 2.51 eV, where ε is 1.9 + 9.1i across c and −1.5 + 7.1i along c.", "These values are from the mean of the spectra on several k-meshes, whose plasma energies are 3.1, 3.1 and 3.2 eV."]}], "notes_on_the_results": {"notes": ["The free electrons' plasma energy is 3.36 eV (3.5 across c and 3.1 along c). The plasmon is given for light polarised across c, where the crystal conducts best. That polarisation's ε₁ first rises through zero at 2.30 eV, but with an ε₂ of 8.7 that is too damped to count as a plasmon. The lowest zero that is sharp, or has little loss, is the plasmon at 11.36 eV.", "Up to 8 eV, the mean ε₂ of the transitions between bands has a local peak of 19 at 4.4 eV. For light polarised across c, the ε₂ of the transitions between bands is already over 1 at 0.3 eV, the lowest energy that is looked at, so no onset is given. A clear window, in which it stays under 1 just above the plasmon, is looked for only where the plasmon lies under 5 eV.", "At 633 nm, depending on the polarisation, it reflects 52% across c and 56% along c, a contrast of 4 points.", "Between 0.5 and 5 eV, a small sphere of it in water absorbs with its most prominent peak at 2.44 eV, where its cross-section for each volume is 27 μm² per μm³ and ε is −2.3 + 6.8i for the polarisation that absorbs most. By 5 eV that cross-section has risen further, to 50. The sphere's plasmon needs ε₁ near −3.5 and a small ε₂.", "From 2.30 eV to 2.60 eV, ε₁ is negative for one polarisation and positive for another, and that is the widest of several such stretches. But to count as hyperbolic it has to be larger in size than ε₂ in both, and no such range is 0.05 eV wide. Within that stretch it comes nearest at 2.49 eV, where ε is 2.1 + 8.9i across c and −1.5 + 6.5i along c."]}, "run_times": {"this_property": ["Our DFT code, r²SCAN single point with independent-particle optics (10 atoms, 392 k-points, 175 bands, k·p interpolation between the k-points): 3.8 min on 4 vCPUs (Intel Xeon)."]}}